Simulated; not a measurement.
{"formula": "Rb3Mo2Cl9", "space_group": "P6_3/mmc", "property": "band gap and magnetic moments under pressure", "method": {"name": "r²SCAN+U+rVV10 (U = 2.7 eV on Mo), from cells of slightly less and more volume with the shape and atoms relaxed, at 0 K", "program": "dft", "known_error": "In our tests of r²SCAN on nine mostly stiff crystals without moments, the gap's dE/d ln V was on average 1.0 eV from the measured one and its dE/dP 7 meV per GPa, though a soft crystal's error per GPa can be many times that, and those tests say nothing of a magnet's slopes."}, "notes": ["The remaining notes are on the crystal's structure and ground state.", "r²SCAN+U+rVV10 can choose the wrong magnetic order, or give one to a crystal that really has none."], "caution": "The crystal's structure or ground state is in some doubt; see the notes after the results.", "structure": {"cell": {"a": 7.033, "c": 17.808}, "sites": [["Rb", "2b", 0, 0, 0.25], ["Rb", "4f", "1/3", "2/3", 0.0692], ["Mo", "4f", "1/3", "2/3", 0.6617], ["Cl", "6h", 0.5024, 1.0048, 0.25], ["Cl", "12k", 0.1689, 0.3378, 0.5875]], "relaxed_in": "r²SCAN+U+rVV10 (U = 2.7 eV on Mo)", "starting_structure": "a measured one from the Crystallography Open Database"}, "values": {"gap_slope_with_pressure_meV_per_GPa": -58.7, "gap_slope_with_log_volume_eV": 1.04, "least_direct_gap_slope_with_log_volume_eV": 1.05, "log_moment_slope_with_log_volume": 0.11, "hydrostatic_bulk_modulus_GPa": 17.8}, "ground_state": {"method": "r²SCAN+U+rVV10", "program": "dft", "energy_above_hull_meV_per_atom": 0, "band_gap_eV": 3.56, "magnetic_order": "antiferromagnetic"}, "notes_on_the_results": {"notes": ["With 2% less and more volume (steps of 0.02 in ln V), and the shape and atoms relaxed, in the same magnetic order, the pressure changes by +0.38 and −0.33 GPa, which is a bulk modulus of 17.8 GPa. Each 1% of volume changes a by 0.29% and c by 0.41%.", "The r²SCAN+U+rVV10 gap changes by −21 meV when squeezed and by +21 meV when stretched, so dE/d ln V is 1.04 eV and dE/dP is −58.7 meV per GPa.", "The gap stays direct, so the least direct gap has nearly the same slope.", "The integral of the spin density's size, which is 0.45 μB per atom, changes by −0.23% when squeezed and by +0.21% when stretched, so d ln m/d ln V is 0.11.", "The remaining notes are on the crystal's structure and ground state.", "A U works against bonds between atoms of Mo or W, and favours moments in their place. In this crystal, atoms of Mo or W have moments, and their polyhedra share edges or faces. Not all such neighbours really bond. But if these do, their moments, their couplings and the gap may be false, and a form with shorter bonds may be more stable.", "The gap in r²SCAN+U+rVV10 may be too narrow, but a U on Mo or W can also open a gap in a crystal that is really a metal."]}, "run_times": {"this_property": ["r²SCAN+U+rVV10 relaxation in a fixed cell, 6 runs (56 atoms, 36 k-points, spin-polarised): from 47 s (1 step) to 1.8 min (4 steps) on 16 vCPUs (AMD EPYC), summing to 8.2 min.", "r²SCAN+U+rVV10 single point with band energies, 3 runs (56 atoms, 36 k-points, bands at 17 k-points, spin-polarised): 69 to 78 s each on 16 vCPUs (AMD EPYC), summing to 3.7 min.", "Together these used 3.2 vCPU-hours."]}}